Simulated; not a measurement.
{"formula": "Sr2TaMoO6", "space_group": "P2_1/c", "property": "magnetic ground state among collinear orders", "method": {"name": "r²SCAN+U (U = 2.7 eV on Mo)", "program": "dft", "known_error": "On oxides and halides with a U in our tests, it told rightly whether a magnet has a net moment or is an antiferromagnet in 158 of 184, missed measured ordered moments by 0.3 μB on average, and gave an order to 10 of 11 that really have none. Its competing phases and elements may have used any of our builds. Put on one zero, their energies agreed within 0.13 meV per atom in nine of ten, but about one magnetic run in fifty ended in another state."}, "notes": ["The moments are spins alone, and a site's is that within a sphere whose radius is about 0.4 of its atom's shortest bond. That holds only a third to three quarters of a 4d or 5d ion's spin.", "The values with spin–orbit coupling rest on a further run, with no atom moved and the spins started along c. All the others leave it out.", "The gap in r²SCAN+U may be too narrow, but a U on Mo or W can also open a gap in a crystal that is really a metal."], "caution": "Some of these results are doubtful; see the notes after them.", "structure": {"cell": {"a": 5.705, "b": 5.709, "c": 9.873, "beta": 125.22}, "sites": [["Sr", "4e", 0.2466, 0.0238, 0.7504], ["Ta", "2a", 0, 0, 0], ["Mo", "2d", 0.5, 0, 0.5], ["O", "4e", 0.1783, 0.2262, 0.4682], ["O", "4e", 0.2426, 0.7113, 0.4698], ["O", "4e", 0.3016, 0.0113, 0.2421]], "relaxed_in": "r²SCAN+U (U = 2.7 eV on Mo)", "starting_structure": "a calculated one from the Alexandria database"}, "values": {"magnetic_order": "antiferromagnetic", "kind_of_order_is_decided_in_this_method": true, "net_moment_μB_per_formula_unit": 0.0, "site_moments_μB": {"Mo": [1.68, -1.68]}, "with_spin_orbit": {"sizes_of_spin_moments_μB": {"Mo": 1.67}}, "without_it_on_the_same_k_points": {"sizes_of_spin_moments_μB": {"Mo": 1.68}}, "list_of_orders": [{"order": "the ground state's order (spins opposed in 2/3 of the Mo–Mo pairs at 5.71 Å)", "energy_meV_per_magnetic_atom": -35}, {"order": "spins opposed in half of the Mo–Mo pairs at 5.71 Å", "energy_meV_per_magnetic_atom": -29}, {"order": "spins opposed in 1/3 of the Mo–Mo pairs at 5.71 Å", "energy_meV_per_magnetic_atom": -18.8}, {"order": "parallel spins", "energy_meV_per_magnetic_atom": 0}]}, "ground_state": {"method": "r²SCAN+U", "program": "dft", "energy_above_hull_meV_per_atom": 0}, "notes_on_the_results": {"notes": ["By their coarse meshes of k-points, the list's energies can be several meV off.", "The lowest calculated mixture of competing phases rests on the fitted energy of Mo, with which that metal's compounds are usually off by 0.1 eV for each of its atoms, and seldom by over 0.3. Alloys and other metal-rich compounds of Mo are left out in r²SCAN+U, and one of them might lower the mixture.", "Spins are opposed in 2/3 of the Mo–Mo pairs at 5.71 Å and in none at 8.07 Å. The spins form alternating (001) layers, 4.0 Å apart.", "This is the lowest state found from nine collinear starts. The list's distances and energies, per Mo, are from rougher runs with fewer k-points, on the structure relaxed from parallel spins. With the two compared states relaxed and with the full k-points, this state lies 36 meV per Mo below parallel spins. The list leaves out the state without moments, which lies at +2198."]}}